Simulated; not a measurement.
{"material": "amorphous La₀.₆Zn₀.₄O₁.₃ on GaN", "family": "amorphous insulators on GaN and silicon carbide", "design": {"channel": "GaN", "host": "La", "guest": "Zn", "share": 0.4, "nitrogen": 0}, "what": "one periodic stack of amorphous La₀.₆Zn₀.₄O₁.₃ and GaN(0001), with two interfaces", "formula": "Ga120La28Zn19H18N120O70", "method": "Quenched from the melt with the learned potential PET-MAD, and partly relaxed in r²SCAN with the channel's inner planes held. The barriers use this stack's line-up, HSE06 edges for the channel, and dielectric-dependent PBE0 edges for the vibrating glass. The channel is two mirrored halves, whose backs are capped with hydrogen and face each other across a gap.", "check_against_measurements": {"summary": "Barriers for holes were compared with 18 photoemission values from three groups, mostly of simple oxides on GaN. A change of insulator within one group's values was 0.63 eV off, against 1.03 eV for predicting no change, but among the metal oxides alone it was hardly better than predicting no change. Barriers for electrons failed the same check (1.6 eV off, no better than no change), and oxynitrides, the interface's own dipole and the other properties are unchecked.", "properties": {"barrier for holes": {"bar": "missed, with an error in a change of 0.63 eV, where 0.5 was allowed and predicting no change gives 1.03", "least_change_taken_as_resolved": "0.65 eV"}}, "failed": {"barrier for electrons": "an error in a change of 1.63 eV, against a bar of 0.50 and 1.60 for predicting no change"}}, "caveats": ["The hybrid's gaps of these glasses can miss those of real films by about 2 eV either way. Silica's is 9.9 eV against a measured 8.9 (Afanas'ev and Stesmans, 2000), and MgO's barriers on GaN are 2.3 eV for holes and 0.1 for electrons, against a measured 1.2 and 2.8 (Supardan and colleagues, 2019)."], "caution": "Some of these results are doubtful; see the notes after them.", "against_photoemission": "This very pair wasn't compared. In the check's La₂O₃ on GaN, the barrier for holes is 0.97 eV below one group's measured value. This design may miss by another amount.", "quench_ps": 13.8, "barriers_ev": {"electrons": 0.812, "holes": 0.581}, "r2scan_gap_at_one_k_point_ev": 2.344, "largest_force_left_ev_angstrom": 0.41, "structure_from_learned_potential": {"lattice_angstrom": [[9.567, 5.524, 0.0], [-9.567, 5.524, 0.0], [0.0, 0.0, 48.412]], "sites_fractional": [["Ga", 0.9958, 0.5032, 0.5774], ["Ga", 0.1605, 0.8346, 0.5737], ["Ga", 0.9943, 0.9993, 0.5774], ["Ga", 0.1648, 0.3318, 0.5783], ["Ga", 0.3318, 0.6672, 0.5801], ["Ga", 0.3281, 0.1651, 0.5814], ["Ga", 0.4987, 0.4999, 0.5826], ["Ga", 0.6646, 0.8351, 0.5829], ["Ga", 0.4977, 0.9998, 0.5805], ["Ga", 0.6616, 0.3303, 0.5794], ["Ga", 0.8276, 0.6667, 0.5777], ["Ga", 0.8274, 0.1632, 0.5795], ["N", 0.165, 0.6656, 0.5654], ["N", 0.3334, 0.0034, 0.5661], ["N", 0.1652, 0.1662, 0.5661], ["N", 0.333, 0.4999, 0.5673], ["N", 0.498, 0.8333, 0.5674], ["N", 0.4941, 0.3327, 0.5677], ["N", 0.6595, 0.6666, 0.5673], ["N", 0.8266, 0.9986, 0.5661], ["N", 0.6631, 0.1652, 0.5663], ["N", 0.8283, 0.4989, 0.5658], ["N", 0.9915, 0.832, 0.5638], ["N", 0.9964, 0.3338, 0.5669], ["Ga", 0.1672, 0.6657, 0.5251], ["Ga", 0.3353, 0.0023, 0.5257], ["Ga", 0.1673, 0.1665, 0.5258], ["Ga", 0.3344, 0.5004, 0.5265], ["Ga", 0.5005, 0.8336, 0.5267], ["Ga", 0.4988, 0.3337, 0.5268], ["Ga", 0.6646, 0.6668, 0.5266], ["Ga", 0.8314, 0.9991, 0.526], ["Ga", 0.6662, 0.1663, 0.526], ["Ga", 0.8323, 0.4997, 0.5254], ["Ga", 0.998, 0.8331, 0.5244], ["Ga", 0.9993, 0.3328, 0.5259], ["N", 0.0, 0.5, 0.5127], ["N", 0.1667, 0.8333, 0.5127], ["N", 0.0, 0.0, 0.5127], ["N", 0.1667, 0.3333, 0.5127], ["N", 0.3333, 0.6667, 0.5127], ["N", 0.3333, 0.1667, 0.5127], ["N", 0.5, 0.5, 0.5127], ["N", 0.6667, 0.8333, 0.5127], ["N", 0.5, 0.0, 0.5127], ["N", 0.6667, 0.3333, 0.5127], ["N", 0.8333, 0.6667, 0.5127], ["N", 0.8333, 0.1667, 0.5127], ["Ga", 0.0, 0.5, 0.4723], ["Ga", 0.1667, 0.8333, 0.4723], ["Ga", 0.0, 0.0, 0.4723], ["Ga", 0.1667, 0.3333, 0.4723], ["Ga", 0.3333, 0.6667, 0.4723], ["Ga", 0.3333, 0.1667, 0.4723], ["Ga", 0.5, 0.5, 0.4723], ["Ga", 0.6667, 0.8333, 0.4723], ["Ga", 0.5, 0.0, 0.4723], ["Ga", 0.6667, 0.3333, 0.4723], ["Ga", 0.8333, 0.6667, 0.4723], ["Ga", 0.8333, 0.1667, 0.4723], ["N", 0.1667, 0.6667, 0.459], ["N", 0.3333, 1.0, 0.459], ["N", 0.1667, 0.1667, 0.459], ["N", 0.3333, 0.5, 0.459], ["N", 0.5, 0.8333, 0.459], ["N", 0.5, 0.3333, 0.459], ["N", 0.6667, 0.6667, 0.459], ["N", 0.8333, 1.0, 0.459], ["N", 0.6667, 0.1667, 0.459], ["N", 0.8333, 0.5, 0.459], ["N", 0.0, 0.8333, 0.459], ["N", 1.0, 0.3333, 0.459], ["Ga", 0.1667, 0.6667, 0.4186], ["Ga", 0.3333, 1.0, 0.4186], ["Ga", 0.1667, 0.1667, 0.4186], ["Ga", 0.3333, 0.5, 0.4186], ["Ga", 0.5, 0.8333, 0.4186], ["Ga", 0.5, 0.3333, 0.4186], ["Ga", 0.6667, 0.6667, 0.4186], ["Ga", 0.8333, 1.0, 0.4186], ["Ga", 0.6667, 0.1667, 0.4186], ["Ga", 0.8333, 0.5, 0.4186], ["Ga", 0.0, 0.8333, 0.4186], ["Ga", 1.0, 0.3333, 0.4186], ["N", 0.0, 0.5, 0.4054], ["N", 0.1667, 0.8333, 0.4054], ["N", 0.0, 0.0, 0.4054], ["N", 0.1667, 0.3333, 0.4054], ["N", 0.3333, 0.6667, 0.4054], ["N", 0.3333, 0.1667, 0.4054], ["N", 0.5, 0.5, 0.4054], ["N", 0.6667, 0.8333, 0.4054], ["N", 0.5, 0.0, 0.4054], ["N", 0.6667, 0.3333, 0.4054], ["N", 0.8333, 0.6667, 0.4054], ["N", 0.8333, 0.1667, 0.4054], ["Ga", 0.0, 0.5, 0.365], ["Ga", 0.1667, 0.8333, 0.365], ["Ga", 0.0, 0.0, 0.365], ["Ga", 0.1667, 0.3333, 0.365], ["Ga", 0.3333, 0.6667, 0.365], ["Ga", 0.3333, 0.1667, 0.365], ["Ga", 0.5, 0.5, 0.365], ["Ga", 0.6667, 0.8333, 0.365], ["Ga", 0.5, 0.0, 0.365], ["Ga", 0.6667, 0.3333, 0.365], ["Ga", 0.8333, 0.6667, 0.365], ["Ga", 0.8333, 0.1667, 0.365], ["N", 0.1667, 0.6667, 0.3517], ["N", 0.3333, 1.0, 0.3517], ["N", 0.1667, 0.1667, 0.3517], ["N", 0.3333, 0.5, 0.3517], ["N", 0.5, 0.8333, 0.3517], ["N", 0.5, 0.3333, 0.3517], ["N", 0.6667, 0.6667, 0.3517], ["N", 0.8333, 1.0, 0.3517], ["N", 0.6667, 0.1667, 0.3517], ["N", 0.8333, 0.5, 0.3517], ["N", 0.0, 0.8333, 0.3517], ["N", 1.0, 0.3333, 0.3517], ["H", 0.3333, 1.0, 0.3307], ["H", 0.1667, 0.1667, 0.3307], ["H", 0.3333, 0.5, 0.3307], ["H", 0.5, 0.8333, 0.3307], ["H", 0.6667, 0.6667, 0.3307], ["H", 0.6667, 0.1667, 0.3307], ["H", 0.8333, 0.5, 0.3307], ["H", 0.0, 0.8333, 0.3307], ["H", 1.0, 0.3333, 0.3307], ["Ga", 0.9974, 0.4949, 0.9998], ["Ga", 0.167, 0.8328, 0.0015], ["Ga", 0.0106, 0.0097, 0.9995], ["Ga", 0.1727, 0.3371, 0.0018], ["Ga", 0.3329, 0.6644, 0.0088], ["Ga", 0.3385, 0.1598, 0.9996], ["Ga", 0.504, 0.5007, 0.9969], ["Ga", 0.6756, 0.8308, 0.0006], ["Ga", 0.4957, 0.99, 0.9975], ["Ga", 0.6689, 0.3372, 0.9994], ["Ga", 0.8397, 0.6692, 0.9969], ["Ga", 0.8286, 0.1581, 0.0008], ["N", 0.1641, 0.6616, 0.0141], ["N", 0.3366, 0.9945, 0.0139], ["N", 0.1769, 0.172, 0.0136], ["N", 0.3405, 0.5013, 0.0142], ["N", 0.5047, 0.8307, 0.013], ["N", 0.5002, 0.3338, 0.0122], ["N", 0.6707, 0.6615, 0.0123], ["N", 0.8376, 0.9986, 0.0137], ["N", 0.6617, 0.1621, 0.0117], ["N", 0.8365, 0.5032, 0.0128], ["N", 0.0008, 0.8364, 0.0126], ["N", 0.9987, 0.3287, 0.0132], ["Ga", 0.164, 0.6659, 0.0549], ["Ga", 0.3344, 1.0, 0.0538], ["Ga", 0.168, 0.1666, 0.0538], ["Ga", 0.335, 0.498, 0.0548], ["Ga", 0.5031, 0.836, 0.0544], ["Ga", 0.4999, 0.3336, 0.0529], ["Ga", 0.6674, 0.6649, 0.0529], ["Ga", 0.8347, 0.0002, 0.0539], ["Ga", 0.6656, 0.1664, 0.0529], ["Ga", 0.8333, 0.501, 0.0532], ["Ga", 0.9987, 0.8333, 0.0532], ["Ga", 0.9995, 0.3327, 0.0537], ["N", 0.0, 0.5, 0.0669], ["N", 0.1667, 0.8333, 0.0669], ["N", 0.0, 0.0, 0.0669], ["N", 0.1667, 0.3333, 0.0669], ["N", 0.3333, 0.6667, 0.0669], ["N", 0.3333, 0.1667, 0.0669], ["N", 0.5, 0.5, 0.0669], ["N", 0.6667, 0.8333, 0.0669], ["N", 0.5, 0.0, 0.0669], ["N", 0.6667, 0.3333, 0.0669], ["N", 0.8333, 0.6667, 0.0669], ["N", 0.8333, 0.1667, 0.0669], ["Ga", 0.0, 0.5, 0.1073], ["Ga", 0.1667, 0.8333, 0.1073], ["Ga", 0.0, 0.0, 0.1073], ["Ga", 0.1667, 0.3333, 0.1073], ["Ga", 0.3333, 0.6667, 0.1073], ["Ga", 0.3333, 0.1667, 0.1073], ["Ga", 0.5, 0.5, 0.1073], ["Ga", 0.6667, 0.8333, 0.1073], ["Ga", 0.5, 0.0, 0.1073], ["Ga", 0.6667, 0.3333, 0.1073], ["Ga", 0.8333, 0.6667, 0.1073], ["Ga", 0.8333, 0.1667, 0.1073], ["N", 0.1667, 0.6667, 0.1205], ["N", 0.3333, 1.0, 0.1205], ["N", 0.1667, 0.1667, 0.1205], ["N", 0.3333, 0.5, 0.1205], ["N", 0.5, 0.8333, 0.1205], ["N", 0.5, 0.3333, 0.1205], ["N", 0.6667, 0.6667, 0.1205], ["N", 0.8333, 1.0, 0.1205], ["N", 0.6667, 0.1667, 0.1205], ["N", 0.8333, 0.5, 0.1205], ["N", 0.0, 0.8333, 0.1205], ["N", 1.0, 0.3333, 0.1205], ["Ga", 0.1667, 0.6667, 0.1609], ["Ga", 0.3333, 1.0, 0.1609], ["Ga", 0.1667, 0.1667, 0.1609], ["Ga", 0.3333, 0.5, 0.1609], ["Ga", 0.5, 0.8333, 0.1609], ["Ga", 0.5, 0.3333, 0.1609], ["Ga", 0.6667, 0.6667, 0.1609], ["Ga", 0.8333, 1.0, 0.1609], ["Ga", 0.6667, 0.1667, 0.1609], ["Ga", 0.8333, 0.5, 0.1609], ["Ga", 0.0, 0.8333, 0.1609], ["Ga", 1.0, 0.3333, 0.1609], ["N", 0.0, 0.5, 0.1742], ["N", 0.1667, 0.8333, 0.1742], ["N", 0.0, 0.0, 0.1742], ["N", 0.1667, 0.3333, 0.1742], ["N", 0.3333, 0.6667, 0.1742], ["N", 0.3333, 0.1667, 0.1742], ["N", 0.5, 0.5, 0.1742], ["N", 0.6667, 0.8333, 0.1742], ["N", 0.5, 0.0, 0.1742], ["N", 0.6667, 0.3333, 0.1742], ["N", 0.8333, 0.6667, 0.1742], ["N", 0.8333, 0.1667, 0.1742], ["Ga", 0.0, 0.5, 0.2146], ["Ga", 0.1667, 0.8333, 0.2146], ["Ga", 0.0, 0.0, 0.2146], ["Ga", 0.1667, 0.3333, 0.2146], ["Ga", 0.3333, 0.6667, 0.2146], ["Ga", 0.3333, 0.1667, 0.2146], ["Ga", 0.5, 0.5, 0.2146], ["Ga", 0.6667, 0.8333, 0.2146], ["Ga", 0.5, 0.0, 0.2146], ["Ga", 0.6667, 0.3333, 0.2146], ["Ga", 0.8333, 0.6667, 0.2146], ["Ga", 0.8333, 0.1667, 0.2146], ["N", 0.1667, 0.6667, 0.2278], ["N", 0.3333, 1.0, 0.2278], ["N", 0.1667, 0.1667, 0.2278], ["N", 0.3333, 0.5, 0.2278], ["N", 0.5, 0.8333, 0.2278], ["N", 0.5, 0.3333, 0.2278], ["N", 0.6667, 0.6667, 0.2278], ["N", 0.8333, 1.0, 0.2278], ["N", 0.6667, 0.1667, 0.2278], ["N", 0.8333, 0.5, 0.2278], ["N", 0.0, 0.8333, 0.2278], ["N", 1.0, 0.3333, 0.2278], ["H", 0.3333, 1.0, 0.2489], ["H", 0.1667, 0.1667, 0.2489], ["H", 0.3333, 0.5, 0.2489], ["H", 0.5, 0.8333, 0.2489], ["H", 0.6667, 0.6667, 0.2489], ["H", 0.6667, 0.1667, 0.2489], ["H", 0.8333, 0.5, 0.2489], ["H", 0.0, 0.8333, 0.2489], ["H", 1.0, 0.3333, 0.2489], ["O", 0.4935, 0.0047, 0.619], ["Zn", 0.0948, 0.8489, 0.6877], ["O", 0.2324, 0.1677, 0.692], ["O", 0.3092, 0.6515, 0.6183], ["O", 0.2837, 0.5852, 0.8706], ["O", 0.0141, 0.3923, 0.8508], ["Zn", 0.3141, 0.9755, 0.6302], ["La", 0.7595, 0.595, 0.8427], ["O", 0.1362, 0.6842, 0.9122], ["La", 0.0812, 0.5093, 0.7451], ["O", 0.0211, 0.513, 0.6962], ["O", 0.6002, 0.6754, 0.8447], ["La", 0.2931, 0.2815, 0.9383], ["O", 0.2345, 0.4568, 0.6702], ["O", 0.6738, 0.3529, 0.9618], ["O", 0.9447, 0.1606, 0.6804], ["O", 0.849, 0.7861, 0.7924], ["La", 0.2906, 0.9457, 0.9296], ["O", 0.3177, 0.1506, 0.6209], ["La", 0.6853, 0.5061, 0.925], ["Zn", 0.8217, 0.5709, 0.7804], ["O", 0.8704, 0.1884, 0.8026], ["Zn", 0.4936, 0.2152, 0.8798], ["La", 0.1177, 0.0927, 0.8683], ["O", 0.1005, 0.9414, 0.9047], ["La", 0.438, 0.7368, 0.7738], ["Zn", 0.0508, 0.7531, 0.8849], ["O", 0.6767, 0.9272, 0.7709], ["Zn", 0.9988, 0.3108, 0.9564], ["O", 0.4841, 0.2907, 0.9136], ["O", 0.2015, 0.8384, 0.7156], ["La", 0.8937, 0.902, 0.9337], ["O", 0.5673, 0.655, 0.7495], ["O", 0.4904, 0.5089, 0.9586], ["O", 0.1354, 0.2555, 0.9013], ["O", 0.0579, 0.0678, 0.8188], ["O", 0.4923, 0.5001, 0.6223], ["O", 0.9894, 0.9914, 0.6147], ["O", 0.9531, 0.601, 0.8084], ["O", 0.3927, 0.7706, 0.8175], ["Zn", 0.2943, 0.3677, 0.6998], ["Zn", 0.9935, 0.3421, 0.6259], ["La", 0.1004, 0.1316, 0.6503], ["O", 0.1678, 0.814, 0.9646], ["Zn", 0.7073, 0.0609, 0.8888], ["O", 0.6251, 0.356, 0.8532], ["Zn", 0.163, 0.6859, 0.6288], ["O", 0.3192, 0.2566, 0.7725], ["La", 0.5138, 0.2974, 0.6528], ["O", 0.1356, 0.3396, 0.7251], ["O", 0.7256, 0.504, 0.6664], ["O", 0.1545, 0.3264, 0.6172], ["O", 0.7006, 0.9139, 0.909], ["O", 0.1428, 0.831, 0.6111], ["La", 0.0834, 0.8695, 0.8093], ["La", 0.6658, 0.0329, 0.6505], ["O", 0.6351, 0.4556, 0.7958], ["O", 0.4937, 0.4738, 0.7005], ["La", 0.1379, 0.2782, 0.7949], ["La", 0.6896, 0.1504, 0.77], ["O", 0.5479, 0.7776, 0.6813], ["La", 0.2761, 0.0504, 0.7404], ["O", 0.6329, 0.2008, 0.6743], ["Zn", 0.6964, 0.7872, 0.8784], ["O", 0.26, 0.9412, 0.7806], ["O", 0.3064, 0.3702, 0.8297], ["O", 0.9874, 0.4781, 0.9614], ["O", 0.8627, 0.6822, 0.9577], ["La", 0.674, 0.69, 0.6525], ["O", 0.6617, 0.3354, 0.617], ["Zn", 0.5006, 0.6501, 0.7122], ["O", 0.3342, 0.1074, 0.854], ["Zn", 0.819, 0.4995, 0.6331], ["O", 0.5517, 0.2292, 0.7394], ["O", 0.5025, 0.0401, 0.8946], ["O", 0.6843, 0.0239, 0.8501], ["Zn", 0.4057, 0.5464, 0.8496], ["O", 0.1583, 0.7997, 0.8494], ["O", 0.0301, 0.0061, 0.7405], ["La", 0.4304, 0.946, 0.8468], ["O", 0.6061, 0.6442, 0.9074], ["O", 0.6664, 0.8428, 0.621], ["O", 0.8599, 0.3241, 0.7431], ["O", 0.0415, 0.0523, 0.9624], ["O", 0.8234, 0.6648, 0.616], ["La", 0.796, 0.9501, 0.8186], ["O", 0.8125, 0.2582, 0.897], ["La", 0.2845, 0.7021, 0.687], ["Zn", 0.0236, 0.6519, 0.9457], ["Zn", 0.0446, 0.1384, 0.7146], ["O", 0.9615, 0.8661, 0.6678], ["O", 0.6912, 0.8235, 0.963], ["Zn", 0.3211, 0.4956, 0.634], ["O", 0.8786, 0.8867, 0.8593], ["La", 0.0826, 0.4374, 0.8953], ["O", 0.2021, 0.5205, 0.7851], ["O", 0.2293, 0.8327, 0.659], ["O", 0.8277, 0.1535, 0.962], ["O", 0.328, 0.6556, 0.73], ["O", 0.5685, 0.1345, 0.8119], ["La", 0.5107, 0.7297, 0.9359], ["O", 0.7935, 0.58, 0.7417], ["O", 0.834, 0.1708, 0.6183], ["O", 0.4889, 0.9553, 0.9592], ["O", 0.3418, 0.1313, 0.9621], ["O", 0.1864, 0.3799, 0.964], ["La", 0.8083, 0.8163, 0.7482], ["La", 0.6535, 0.1714, 0.938], ["La", 0.527, 0.4235, 0.7506], ["O", 0.8538, 0.6158, 0.8861], ["La", 0.4443, 0.261, 0.8159], ["O", 0.9919, 0.5104, 0.6183], ["Zn", 0.9866, 0.829, 0.6296], ["La", 0.1594, 0.598, 0.8291], ["Zn", 0.042, 0.3568, 0.6884], ["La", 0.7824, 0.2661, 0.842], ["La", 0.7615, 0.3881, 0.7069]]}, "structure_after_r2scan": {"lattice_angstrom": [[9.567, 5.524, 0.0], [-9.567, 5.524, 0.0], [0.0, 0.0, 48.412]], "sites_fractional": [["Ga", 0.9959, 0.5012, 0.5779], ["Ga", 0.1601, 0.8333, 0.5743], ["Ga", 0.9953, 0.999, 0.5786], ["Ga", 0.1643, 0.3294, 0.5788], ["Ga", 0.3319, 0.6647, 0.5805], ["Ga", 0.3286, 0.1634, 0.5821], ["Ga", 0.4985, 0.4975, 0.5828], ["Ga", 0.6646, 0.8322, 0.583], ["Ga", 0.4969, 0.9977, 0.5806], ["Ga", 0.6613, 0.3285, 0.5794], ["Ga", 0.8278, 0.6655, 0.5782], ["Ga", 0.8272, 0.1613, 0.5805], ["N", 0.1651, 0.6644, 0.5657], ["N", 0.3328, 0.0017, 0.5662], ["N", 0.1659, 0.1647, 0.5664], ["N", 0.3326, 0.4978, 0.5674], ["N", 0.498, 0.8313, 0.5675], ["N", 0.4939, 0.3307, 0.5676], ["N", 0.6596, 0.6644, 0.5674], ["N", 0.8274, 0.9974, 0.5666], ["N", 0.6633, 0.1631, 0.5665], ["N", 0.8289, 0.498, 0.5659], ["N", 0.9915, 0.8316, 0.5643], ["N", 0.996, 0.3318, 0.5671], ["Ga", 0.1672, 0.6657, 0.5254], ["Ga", 0.3352, 0.0022, 0.5259], ["Ga", 0.1674, 0.1662, 0.5261], ["Ga", 0.3343, 0.5001, 0.5267], ["Ga", 0.5004, 0.8334, 0.5269], ["Ga", 0.4985, 0.3333, 0.5269], ["Ga", 0.6647, 0.6666, 0.5268], ["Ga", 0.8317, 0.9991, 0.5264], ["Ga", 0.6663, 0.166, 0.5263], ["Ga", 0.8324, 0.4998, 0.5257], ["Ga", 0.9978, 0.8332, 0.5248], ["Ga", 0.9991, 0.3324, 0.5261], ["N", 0.0, 0.5, 0.5127], ["N", 0.1667, 0.8333, 0.5127], ["N", 0.0, 0.0, 0.5127], ["N", 0.1667, 0.3333, 0.5127], ["N", 0.3333, 0.6667, 0.5127], ["N", 0.3333, 0.1667, 0.5127], ["N", 0.5, 0.5, 0.5127], ["N", 0.6667, 0.8333, 0.5127], ["N", 0.5, 0.0, 0.5127], ["N", 0.6667, 0.3333, 0.5127], ["N", 0.8333, 0.6667, 0.5127], ["N", 0.8333, 0.1667, 0.5127], ["Ga", 0.0, 0.5, 0.4723], ["Ga", 0.1667, 0.8333, 0.4723], ["Ga", 0.0, 0.0, 0.4723], ["Ga", 0.1667, 0.3333, 0.4723], ["Ga", 0.3333, 0.6667, 0.4723], ["Ga", 0.3333, 0.1667, 0.4723], ["Ga", 0.5, 0.5, 0.4723], ["Ga", 0.6667, 0.8333, 0.4723], ["Ga", 0.5, 0.0, 0.4723], ["Ga", 0.6667, 0.3333, 0.4723], ["Ga", 0.8333, 0.6667, 0.4723], ["Ga", 0.8333, 0.1667, 0.4723], ["N", 0.1667, 0.6667, 0.459], ["N", 0.3333, 1.0, 0.459], ["N", 0.1667, 0.1667, 0.459], ["N", 0.3333, 0.5, 0.459], ["N", 0.5, 0.8333, 0.459], ["N", 0.5, 0.3333, 0.459], ["N", 0.6667, 0.6667, 0.459], ["N", 0.8333, 1.0, 0.459], ["N", 0.6667, 0.1667, 0.459], ["N", 0.8333, 0.5, 0.459], ["N", 0.0, 0.8333, 0.459], ["N", 1.0, 0.3333, 0.459], ["Ga", 0.1667, 0.6667, 0.4186], ["Ga", 0.3333, 1.0, 0.4186], ["Ga", 0.1667, 0.1667, 0.4186], ["Ga", 0.3333, 0.5, 0.4186], ["Ga", 0.5, 0.8333, 0.4186], ["Ga", 0.5, 0.3333, 0.4186], ["Ga", 0.6667, 0.6667, 0.4186], ["Ga", 0.8333, 1.0, 0.4186], ["Ga", 0.6667, 0.1667, 0.4186], ["Ga", 0.8333, 0.5, 0.4186], ["Ga", 0.0, 0.8333, 0.4186], ["Ga", 1.0, 0.3333, 0.4186], ["N", 0.0, 0.5, 0.4054], ["N", 0.1667, 0.8333, 0.4054], ["N", 0.0, 0.0, 0.4054], ["N", 0.1667, 0.3333, 0.4054], ["N", 0.3333, 0.6667, 0.4054], ["N", 0.3333, 0.1667, 0.4054], ["N", 0.5, 0.5, 0.4054], ["N", 0.6667, 0.8333, 0.4054], ["N", 0.5, 0.0, 0.4054], ["N", 0.6667, 0.3333, 0.4054], ["N", 0.8333, 0.6667, 0.4054], ["N", 0.8333, 0.1667, 0.4054], ["Ga", 0.0, 0.5, 0.365], ["Ga", 0.1667, 0.8333, 0.365], ["Ga", 0.0, 0.0, 0.365], ["Ga", 0.1667, 0.3333, 0.365], ["Ga", 0.3333, 0.6667, 0.365], ["Ga", 0.3333, 0.1667, 0.365], ["Ga", 0.5, 0.5, 0.365], ["Ga", 0.6667, 0.8333, 0.365], ["Ga", 0.5, 0.0, 0.365], ["Ga", 0.6667, 0.3333, 0.365], ["Ga", 0.8333, 0.6667, 0.365], ["Ga", 0.8333, 0.1667, 0.365], ["N", 0.1667, 0.6667, 0.3517], ["N", 0.3333, 1.0, 0.3517], ["N", 0.1667, 0.1667, 0.3517], ["N", 0.3333, 0.5, 0.3517], ["N", 0.5, 0.8333, 0.3517], ["N", 0.5, 0.3333, 0.3517], ["N", 0.6667, 0.6667, 0.3517], ["N", 0.8333, 1.0, 0.3517], ["N", 0.6667, 0.1667, 0.3517], ["N", 0.8333, 0.5, 0.3517], ["N", 0.0, 0.8333, 0.3517], ["N", 1.0, 0.3333, 0.3517], ["H", 0.3333, 1.0, 0.3307], ["H", 0.1667, 0.1667, 0.3307], ["H", 0.3333, 0.5, 0.3307], ["H", 0.5, 0.8333, 0.3307], ["H", 0.6667, 0.6667, 0.3307], ["H", 0.6667, 0.1667, 0.3307], ["H", 0.8333, 0.5, 0.3307], ["H", 0.0, 0.8333, 0.3307], ["H", 1.0, 0.3333, 0.3307], ["Ga", 0.0002, 0.497, 0.9993], ["Ga", 0.1691, 0.8341, 0.0008], ["Ga", 0.01, 0.0097, 0.9987], ["Ga", 0.173, 0.3365, 0.0012], ["Ga", 0.334, 0.6654, 0.0081], ["Ga", 0.3385, 0.1605, 0.9993], ["Ga", 0.5048, 0.5005, 0.9969], ["Ga", 0.6782, 0.8318, 0.0002], ["Ga", 0.4988, 0.9932, 0.9972], ["Ga", 0.6706, 0.3382, 0.9991], ["Ga", 0.8409, 0.6695, 0.9969], ["Ga", 0.8305, 0.1607, 0.0005], ["N", 0.1658, 0.6633, 0.0141], ["N", 0.3383, 0.9957, 0.0137], ["N", 0.1764, 0.1715, 0.0134], ["N", 0.3405, 0.5016, 0.0139], ["N", 0.5064, 0.8317, 0.0126], ["N", 0.5013, 0.3338, 0.0123], ["N", 0.6719, 0.662, 0.0124], ["N", 0.8388, 0.0003, 0.0136], ["N", 0.6636, 0.164, 0.012], ["N", 0.8388, 0.504, 0.0127], ["N", 0.0027, 0.8374, 0.0124], ["N", 0.0008, 0.3307, 0.0132], ["Ga", 0.1641, 0.6661, 0.0545], ["Ga", 0.3345, 0.0, 0.0535], ["Ga", 0.1679, 0.1665, 0.0534], ["Ga", 0.3349, 0.498, 0.0544], ["Ga", 0.5033, 0.8361, 0.054], ["Ga", 0.5, 0.3335, 0.0526], ["Ga", 0.6676, 0.6649, 0.0527], ["Ga", 0.8349, 0.0005, 0.0536], ["Ga", 0.6657, 0.1666, 0.0527], ["Ga", 0.8337, 0.5011, 0.0529], ["Ga", 0.999, 0.8336, 0.0528], ["Ga", 0.9997, 0.333, 0.0534], ["N", 0.0, 0.5, 0.0669], ["N", 0.1667, 0.8333, 0.0669], ["N", 0.0, 0.0, 0.0669], ["N", 0.1667, 0.3333, 0.0669], ["N", 0.3333, 0.6667, 0.0669], ["N", 0.3333, 0.1667, 0.0669], ["N", 0.5, 0.5, 0.0669], ["N", 0.6667, 0.8333, 0.0669], ["N", 0.5, 0.0, 0.0669], ["N", 0.6667, 0.3333, 0.0669], ["N", 0.8333, 0.6667, 0.0669], ["N", 0.8333, 0.1667, 0.0669], ["Ga", 0.0, 0.5, 0.1073], ["Ga", 0.1667, 0.8333, 0.1073], ["Ga", 0.0, 0.0, 0.1073], ["Ga", 0.1667, 0.3333, 0.1073], ["Ga", 0.3333, 0.6667, 0.1073], ["Ga", 0.3333, 0.1667, 0.1073], ["Ga", 0.5, 0.5, 0.1073], ["Ga", 0.6667, 0.8333, 0.1073], ["Ga", 0.5, 0.0, 0.1073], ["Ga", 0.6667, 0.3333, 0.1073], ["Ga", 0.8333, 0.6667, 0.1073], ["Ga", 0.8333, 0.1667, 0.1073], ["N", 0.1667, 0.6667, 0.1205], ["N", 0.3333, 1.0, 0.1205], ["N", 0.1667, 0.1667, 0.1205], ["N", 0.3333, 0.5, 0.1205], ["N", 0.5, 0.8333, 0.1205], ["N", 0.5, 0.3333, 0.1205], ["N", 0.6667, 0.6667, 0.1205], ["N", 0.8333, 1.0, 0.1205], ["N", 0.6667, 0.1667, 0.1205], ["N", 0.8333, 0.5, 0.1205], ["N", 0.0, 0.8333, 0.1205], ["N", 1.0, 0.3333, 0.1205], ["Ga", 0.1667, 0.6667, 0.1609], ["Ga", 0.3333, 1.0, 0.1609], ["Ga", 0.1667, 0.1667, 0.1609], ["Ga", 0.3333, 0.5, 0.1609], ["Ga", 0.5, 0.8333, 0.1609], ["Ga", 0.5, 0.3333, 0.1609], ["Ga", 0.6667, 0.6667, 0.1609], ["Ga", 0.8333, 1.0, 0.1609], ["Ga", 0.6667, 0.1667, 0.1609], ["Ga", 0.8333, 0.5, 0.1609], ["Ga", 0.0, 0.8333, 0.1609], ["Ga", 1.0, 0.3333, 0.1609], ["N", 0.0, 0.5, 0.1742], ["N", 0.1667, 0.8333, 0.1742], ["N", 0.0, 0.0, 0.1742], ["N", 0.1667, 0.3333, 0.1742], ["N", 0.3333, 0.6667, 0.1742], ["N", 0.3333, 0.1667, 0.1742], ["N", 0.5, 0.5, 0.1742], ["N", 0.6667, 0.8333, 0.1742], ["N", 0.5, 0.0, 0.1742], ["N", 0.6667, 0.3333, 0.1742], ["N", 0.8333, 0.6667, 0.1742], ["N", 0.8333, 0.1667, 0.1742], ["Ga", 0.0, 0.5, 0.2146], ["Ga", 0.1667, 0.8333, 0.2146], ["Ga", 0.0, 0.0, 0.2146], ["Ga", 0.1667, 0.3333, 0.2146], ["Ga", 0.3333, 0.6667, 0.2146], ["Ga", 0.3333, 0.1667, 0.2146], ["Ga", 0.5, 0.5, 0.2146], ["Ga", 0.6667, 0.8333, 0.2146], ["Ga", 0.5, 0.0, 0.2146], ["Ga", 0.6667, 0.3333, 0.2146], ["Ga", 0.8333, 0.6667, 0.2146], ["Ga", 0.8333, 0.1667, 0.2146], ["N", 0.1667, 0.6667, 0.2278], ["N", 0.3333, 1.0, 0.2278], ["N", 0.1667, 0.1667, 0.2278], ["N", 0.3333, 0.5, 0.2278], ["N", 0.5, 0.8333, 0.2278], ["N", 0.5, 0.3333, 0.2278], ["N", 0.6667, 0.6667, 0.2278], ["N", 0.8333, 1.0, 0.2278], ["N", 0.6667, 0.1667, 0.2278], ["N", 0.8333, 0.5, 0.2278], ["N", 0.0, 0.8333, 0.2278], ["N", 1.0, 0.3333, 0.2278], ["H", 0.3333, 1.0, 0.2489], ["H", 0.1667, 0.1667, 0.2489], ["H", 0.3333, 0.5, 0.2489], ["H", 0.5, 0.8333, 0.2489], ["H", 0.6667, 0.6667, 0.2489], ["H", 0.6667, 0.1667, 0.2489], ["H", 0.8333, 0.5, 0.2489], ["H", 0.0, 0.8333, 0.2489], ["H", 1.0, 0.3333, 0.2489], ["O", 0.4893, 0.9976, 0.6189], ["Zn", 0.0904, 0.8326, 0.6887], ["O", 0.2646, 0.1672, 0.691], ["O", 0.307, 0.6443, 0.6187], ["O", 0.2889, 0.5906, 0.8665], ["O", 0.9951, 0.4538, 0.8544], ["Zn", 0.311, 0.97, 0.6313], ["La", 0.7917, 0.6109, 0.8432], ["O", 0.138, 0.6982, 0.9105], ["La", 0.0863, 0.5836, 0.7479], ["O", 0.0357, 0.5055, 0.6976], ["O", 0.6314, 0.6808, 0.8437], ["La", 0.2853, 0.2716, 0.9361], ["O", 0.2386, 0.4403, 0.6711], ["O", 0.681, 0.3587, 0.9618], ["O", 0.9695, 0.1514, 0.6877], ["O", 0.8646, 0.7986, 0.7911], ["La", 0.3006, 0.9488, 0.9291], ["O", 0.3213, 0.1479, 0.6215], ["La", 0.674, 0.5109, 0.926], ["Zn", 0.8338, 0.6003, 0.7784], ["O", 0.8866, 0.2097, 0.8059], ["Zn", 0.4993, 0.2211, 0.8796], ["La", 0.1273, 0.1009, 0.8656], ["O", 0.124, 0.9676, 0.9047], ["La", 0.4491, 0.7678, 0.7724], ["Zn", 0.0607, 0.7763, 0.8832], ["O", 0.699, 0.9549, 0.77], ["Zn", 0.0005, 0.3139, 0.9547], ["O", 0.4922, 0.2822, 0.9151], ["O", 0.1871, 0.8113, 0.7171], ["La", 0.9015, 0.8956, 0.9315], ["O", 0.5812, 0.6713, 0.7505], ["O", 0.4919, 0.5085, 0.9588], ["O", 0.1528, 0.2728, 0.898], ["O", 0.0799, 0.0847, 0.8148], ["O", 0.4918, 0.4954, 0.6223], ["O", 0.9966, 0.9951, 0.6159], ["O", 0.9991, 0.6355, 0.7971], ["O", 0.415, 0.761, 0.819], ["Zn", 0.3168, 0.3682, 0.7002], ["Zn", 0.9933, 0.3374, 0.6269], ["La", 0.1069, 0.1327, 0.6525], ["O", 0.1735, 0.8124, 0.9642], ["Zn", 0.7025, 0.044, 0.8883], ["O", 0.6443, 0.377, 0.8558], ["Zn", 0.1632, 0.6835, 0.6289], ["O", 0.3476, 0.2451, 0.7714], ["La", 0.5165, 0.2869, 0.6539], ["O", 0.1739, 0.3262, 0.7295], ["O", 0.7309, 0.4967, 0.6668], ["O", 0.1532, 0.3215, 0.6176], ["O", 0.7094, 0.9065, 0.9092], ["O", 0.1422, 0.8283, 0.6117], ["La", 0.1117, 0.8941, 0.8012], ["La", 0.6559, 0.0138, 0.6503], ["O", 0.6615, 0.4669, 0.7951], ["O", 0.5132, 0.4921, 0.6997], ["La", 0.1642, 0.2969, 0.7848], ["La", 0.7195, 0.1828, 0.7727], ["O", 0.5585, 0.7822, 0.6802], ["La", 0.3157, 0.0507, 0.7389], ["O", 0.6363, 0.1909, 0.6741], ["Zn", 0.7077, 0.7821, 0.8787], ["O", 0.3006, 0.9052, 0.7747], ["O", 0.3287, 0.4132, 0.8195], ["O", 0.0032, 0.4879, 0.961], ["O", 0.8639, 0.6809, 0.9579], ["La", 0.6684, 0.6764, 0.6535], ["O", 0.6616, 0.3324, 0.6168], ["Zn", 0.5124, 0.6635, 0.7134], ["O", 0.3485, 0.1226, 0.8528], ["Zn", 0.8191, 0.4954, 0.6328], ["O", 0.5766, 0.2437, 0.7371], ["O", 0.5055, 0.0374, 0.8928], ["O", 0.6814, 0.0165, 0.8493], ["Zn", 0.4296, 0.5937, 0.8411], ["O", 0.1445, 0.8115, 0.8451], ["O", 0.0686, 0.9994, 0.7449], ["La", 0.4396, 0.9551, 0.8443], ["O", 0.5817, 0.6329, 0.9061], ["O", 0.666, 0.8352, 0.621], ["O", 0.889, 0.3621, 0.7461], ["O", 0.0367, 0.0498, 0.9617], ["O", 0.825, 0.6628, 0.6165], ["La", 0.8184, 0.9675, 0.8184], ["O", 0.8143, 0.2442, 0.8968], ["La", 0.2818, 0.6815, 0.6858], ["Zn", 0.0248, 0.6556, 0.9444], ["Zn", 0.0859, 0.129, 0.7173], ["O", 0.9664, 0.8637, 0.6689], ["O", 0.6991, 0.8241, 0.963], ["Zn", 0.3191, 0.4867, 0.6343], ["O", 0.8952, 0.9187, 0.8606], ["La", 0.1075, 0.4658, 0.8937], ["O", 0.2069, 0.5384, 0.7806], ["O", 0.2304, 0.8249, 0.6598], ["O", 0.8281, 0.1617, 0.9623], ["O", 0.3454, 0.6732, 0.7285], ["O", 0.5742, 0.1475, 0.8131], ["La", 0.5156, 0.7361, 0.9363], ["O", 0.8062, 0.5976, 0.7389], ["O", 0.833, 0.1662, 0.6193], ["O", 0.496, 0.9628, 0.9591], ["O", 0.3373, 0.1297, 0.9622], ["O", 0.1858, 0.3719, 0.9634], ["La", 0.8194, 0.8377, 0.7474], ["La", 0.66, 0.1799, 0.936], ["La", 0.5494, 0.4384, 0.7497], ["O", 0.8565, 0.669, 0.8898], ["La", 0.4636, 0.2949, 0.8176], ["O", 0.9927, 0.506, 0.6186], ["Zn", 0.986, 0.8283, 0.6305], ["La", 0.1623, 0.6037, 0.8251], ["Zn", 0.059, 0.3469, 0.6981], ["La", 0.7832, 0.2655, 0.8458], ["La", 0.7786, 0.3877, 0.7063]]}, "definitions": "The barrier for holes is the channel's valence edge less the insulator's, and that for electrons is the insulator's conduction edge less the channel's. By our own rule, the glass's valence edge passes over one filled level for every 20 anions, which in oxides usually puts it 0.2 to 0.7 eV under the highest, and with nitrogen can put it further. Its conduction edge passes over up to as many empty levels that are spread over fewer than ten atoms.", "notes_on_the_results": {"known_limit": "Against 12 measured cases on GaN and SiC, ten of this method's conduction edges were within about 0.8 eV, as often high as low. MgO's was about 3 eV too low, and that of an oxide of Al and Ti 1.5 eV too high. So a change in the barrier for electrons between insulators was no better than predicting none. "}, "run_times": ["r²SCAN and HSE06 on the channel's crystal (4 atoms): 11 s on 16 vCPUs (Intel Xeon).", "melt, quench and vibrations of the glass with PET-MAD, 6 runs (108 atoms): 960 to 1,277 s each on 4 vCPUs (Intel Xeon).", "r²SCAN relaxation of the glass in the DFT code, 6 runs (108 atoms): 142 to 634 s each on 16 vCPUs (AMD EPYC).", "levels of the glass in the DFT code, once with HSE06 and twice with dielectric-dependent PBE0, 6 runs (108 atoms): 348 to 656 s each on 16 vCPUs (AMD EPYC, Intel Xeon).", "melt and quench of the insulator on the channel with PET-MAD, 10 runs (285 atoms): 551 to 1,093 s each on 16 vCPUs (Intel Xeon).", "r²SCAN relaxation of the stack in the DFT code, 10 runs (375 atoms): 330 to 702 s each on 16 vCPUs (AMD EPYC, Intel Xeon)."]}